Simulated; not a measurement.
{"property": "capture of carriers at a defect's level", "host": "wurtzite ZnO", "formula": "ZnO", "space_group": "P6_3mc", "defect": "S on a site of O next to a vacancy of O", "symbol": "S_O–v_O", "level": "(+2/+1)", "series": ["Capture at the levels of S_O–v_O in wurtzite ZnO", "Capture at the (+2/+1) level of S_O in wurtzite ZnO, alone and with a neighbouring defect", "Capture at the (+2/+1) level of v_O in wurtzite ZnO, alone and with a neighbouring defect"], "method": "Every value is calculated by DFT, and not measured, in our plane-wave PAW DFT code. Each is under its method's name: the screened hybrid HSE06; DD-r²SCAN, which is r²SCAN with a share of 1/ε∞ = 0.229 of unscreened exact exchange; the middle-range hybrid HISS; or plain r²SCAN, whose gap is too narrow. The cell has 140 sites, on r²SCAN's lattice, with one mean-value k-point and smooth cutoffs centred on 510 eV (HSE06 and HISS) and 540 eV (DD-r²SCAN and r²SCAN). Each charge's start came from a search of many sites, shapes and spins in r²SCAN and HSE06, on an earlier build. HSE06 relaxed those starts. To find two states that a downhill path joins, one charge's structure is then given the other charge and relaxed. Each method relaxed both states at those spins, and followed each along the line through the minima, with closed shells kept unpolarised. Lower electronic states were searched for at both minima's structures, and not at the other points. The points take a looser SCF tolerance than the default, which moved a test's energy by under 0.2 meV. Where the carrier leaves its orbital on the defect, the difference of the two curves is extended as a straight line. Levels have Kumagai and Oba's correction (Phys. Rev. B 89, 195205), and count from that method's own band edges. The ions beyond the cell are added, as a second vibration that a point charge displaces, to the relaxation energies, Huang–Rhys factors, light, barriers and cross-sections. Cross-sections follow Alkauskas, Yan and Van de Walle (Phys. Rev. B 90, 075202), on each method's anharmonic curves. All take HSE06's electron–phonon coupling with the bands within 26 meV of the edge, uncorrected for the cell's charge, and a point charge's Sommerfeld factor at HSE06's harmonic mean mass. That analysis is by our own code. There is no spin–orbit coupling, dispersion term, vibrational entropy or narrowing of the gap by vibrations.", "lab_check": {"result": "This kind missed most of the marks that were set before it was compared with measurements. Only its levels passed. The figures are HSE06's, mostly for Si, Ge and GaN, and no gate oxide or silicon nitride was checked.", "levels": "Passed in HSE06 and DD-r²SCAN, and missed in the other two. 55 of 57 were found, and missed by 0.13 eV on average (10% of the gap), and by up to 0.67. DD-r²SCAN's missed by 0.13, HISS's by 0.18 and r²SCAN's by 0.28. Differences within a host missed by 0.14 eV, which is 90% of their mean size, though those over 0.2 eV had the right sign in 93% of pairs. The only three in oxides (Ga₂O₃ and ZnO) were all about 0.4 eV too shallow (34 to 71% of their depth). HSE06's gaps of GaN and AlN are 8% too narrow, and the other hybrids' 5 to 16% too wide. Oxides' gaps may be further off.", "relaxation_energies": "Missed. 20 were too large by 0.17 eV on average (53% of the measured mean), as an offset and not a factor, and the other hybrids' were larger still. In GaN about 0.07 eV of that comes from how the measured ones are defined. Changes within a host were good to 28%, and those over 0.1 eV had the right sign in 96% of pairs. Ten phonon energies were 37% too low, largely as they leave out the ions beyond the cell.", "light": "Missed. All 16 energies were too low, by 0.45 eV on average (17%; DD-r²SCAN's missed by 12% and HISS's by 11%) and by up to 1.3 in ZnO, though changes over 0.2 eV within a host all had the right sign. Ten widths in GaN were within 11% on average, but their order was unreliable.", "cross_sections": "Missed badly. 30 of 44 got a value. The 16 that release under three times their relaxation energy were off by a median factor of 10, and by up to 10⁵. The other 14 were off by a median factor of about 6,000, and by up to 10¹⁰ or more, nearly all too low, as were all 7 at attractive centres.", "barriers": "Missed. The cross-sections' own had a value for only 11, which missed by 0.02 eV on average, or as much as their size. Of the 16 classical barriers on the curves, 8 were under 0.1 eV, and the rest were 0.12 to 2.3 eV. So a high barrier or a small cross-section here doesn't show that the real capture is slow."}, "known_error": "A random sample, of 69 levels of 25 defects, was repeated in HSE06 in a cell about twice as large, at one k-point. In gaps over 2 eV the levels moved by 0.3% of the gap on average, the relaxation energies by 1.5% of their mean and the barriers by 5% of theirs. In narrower gaps those were 1.3%, 7% and 27%, the last mostly in a few cases. Cross-sections typically moved under twofold, but at worst by over 10⁵ (in Ge). By the later, fuller set of those repeats, about one in nine distances between the minima, and one in seven Huang–Rhys factors, moved by 10% or more. Searching 26 crossings in all coordinates changed their barriers by about 20% of their mean, and lowered 5 by over 0.1 eV. In a small cell, VASP's HSE06 repeated 172 sums of the two relaxation energies to 0.3% of their mean in the wider gaps, and to 0.5% in the narrower. In one more it ended in another electronic state, and was 55% higher. A barrier that rests on an extended curve is rough. Searching 61 defects again, with three times the random moves, found a lower state at 7 of their 183 stable charges (4%).", "definitions": "Q is the mass-weighted distance along the straight line from the higher charge's minimum (x = 0) to the lower's (x = 1). A charge's relaxation energy is its energy at the other's structure above its own minimum. Its phonon energy is from the cell's curvature along Q about that minimum, and its Huang–Rhys factor counts the phonons in its relaxation. A barrier on the curves is the least classical energy at which the two states meet, with the carrier at its band's edge. Tunnelling or a crossing off the line can make a real activation energy far lower, and a repulsive centre's field adds to it. Marcus's is (released − λ)²/4λ, for the mean relaxation energy λ, where the two are within twofold. A capture is inverted if it releases more than the final charge's relaxation energy. Light's energies are vertical ones, between the level and that band's edge. They're given where they lie in the gap and both charges keep the carrier on the defect, and don't show that it glows. A width is at half height, for a Gaussian. It takes one vibration along the line for all those in the cell, and so is narrower than they would give wherever soft and stiff ones both take part. A cross-section is for direct capture by many phonons alone, into one final structure, and is the coefficient over √(3kT/m), with the density-of-states mass. It leaves out capture through excited or hydrogen-like states, other vibrations, Auger capture and light, so a real one can be far larger. The carrier is taken to be in its band, though many oxides trap holes by themselves. A host's atom between the sites, with an empty site beside it, has sometimes just swung aside by about 1 Å, with its bonds whole. A small v is a vacancy.", "notes_with_values_in_HSE06_unless_they_name_another_method": ["Some of these results are doubtful; see the notes after them."], "band_gap_eV": {"HSE06": 2.54, "DD-r²SCAN": 3.35, "HISS": 3.46, "r²SCAN": 1.26}, "level_above_valence_band_eV": {"HSE06": 1.94, "DD-r²SCAN": 2.44, "HISS": 2.59, "r²SCAN": 1.0}, "distance_between_the_minima_u½Å": {"HSE06": 6.7, "DD-r²SCAN": 6.65, "HISS": 6.37, "r²SCAN": 7.24}, "longest_move_of_an_atom_Å": {"HSE06": 0.45, "DD-r²SCAN": 0.47, "HISS": 0.44, "r²SCAN": 0.49}, "part_of_each_relaxation_energy_from_ions_beyond_the_cell_eV": 0.21, "states": [{"charge": 2, "net_spin_μB": 0, "structure_in_HSE06": "One S lies on a 4-fold site of O, with 4 Zn at 2.21 to 2.29 Å. A 4-fold site of O is empty, 2.97 Å from the S.", "relaxation_energy_eV": {"HSE06": 1.26, "DD-r²SCAN": 1.31, "HISS": 1.36, "r²SCAN": 1.15}, "phonon_energy_meV": {"HSE06": 14, "DD-r²SCAN": 14, "HISS": 15, "r²SCAN": 13}, "Huang_Rhys_factor": {"HSE06": 80.0, "DD-r²SCAN": 82.0, "HISS": 81.0, "r²SCAN": 78.0}}, {"charge": 1, "net_spin_μB": 1, "structure_in_HSE06": "One S lies on a 4-fold site of O, with 4 Zn at 2.24 to 2.27 Å. A 4-fold site of O is empty, 3.05 Å from the S.", "relaxation_is_a_rough_one_from_an_extended_curve_in": "HSE06, DD-r²SCAN, HISS and r²SCAN", "relaxation_energy_eV": {"HSE06": 1.12, "DD-r²SCAN": 1.18, "HISS": 1.25, "r²SCAN": 0.87}, "phonon_energy_meV": {"HSE06": 15, "DD-r²SCAN": 16, "HISS": 16, "r²SCAN": 13}, "Huang_Rhys_factor": {"HSE06": 63.0, "DD-r²SCAN": 65.0, "HISS": 66.0, "r²SCAN": 52.0}}], "electron_capture": {"reaction": "S_O–v_O(+2) + e⁻ → S_O–v_O(+1)", "centre": "attractive", "energy_released_eV": {"HSE06": 0.61, "DD-r²SCAN": 0.91, "HISS": 0.87, "r²SCAN": 0.26}, "barrier_rests_on_an_extended_curve_in": "HSE06, DD-r²SCAN, HISS and r²SCAN", "barrier_on_the_curves_eV": {"HSE06": 0.06, "DD-r²SCAN": 0.02, "HISS": 0.03}, "Marcus's_barrier_eV": {"HSE06": 0.07, "DD-r²SCAN": 0.02, "HISS": 0.04, "r²SCAN": 0.14}, "absorbed_light_that_frees_the_carrier_eV": {"HSE06": 1.87, "DD-r²SCAN": 2.22, "HISS": 2.24}, "doubts_on_the_cross_section": "A value over 1.7e-13 cm² passes what s-wave scattering allows at 300 K, so it only shows that the capture is very fast.", "direct_multiphonon_cross_section_at_300_K_cm²": {"HSE06": 9.9e-13, "DD-r²SCAN": 6.4e-12, "HISS": 3.4e-12, "r²SCAN": 8.8e-14}, "its_range_among_the_hybrids_in_decades": 0.8, "in_HSE06": {"coupling_eV_per_u½Å": 0.13, "coupling_taken_at": "S_O–v_O(+1)", "Sommerfeld_factor_at_300_K": 18.0, "coefficient_at_300_K_cm³_per_s": 2.3e-05, "cross_section_cm²": {"150 K": 5.6e-13, "450 K": 1.1e-12}, "its_activation_energy_near_300_K_eV": 0.01}}, "hole_capture": {"reaction": "S_O–v_O(+1) + h⁺ → S_O–v_O(+2)", "centre": "repulsive", "energy_released_eV": {"HSE06": 1.94, "DD-r²SCAN": 2.44, "HISS": 2.59, "r²SCAN": 1.0}, "barrier_on_the_curves_eV": {"r²SCAN": 0.01}, "Marcus's_barrier_eV": {"HSE06": 0.12, "DD-r²SCAN": 0.29, "HISS": 0.31, "r²SCAN": 0.0}, "emitted_light_eV": {"HSE06": 0.67, "DD-r²SCAN": 1.13, "HISS": 1.22}, "its_width_at_0_K_eV": {"HSE06": 0.4, "DD-r²SCAN": 0.41, "HISS": 0.43}, "direct_multiphonon_cross_section_at_300_K_cm²": {"HSE06": 7.9e-21, "DD-r²SCAN": 6.3e-23, "HISS": 3.3e-23}, "its_range_among_the_hybrids_in_decades": 2.4, "in_HSE06": {"coupling_eV_per_u½Å": 0.0056, "coupling_taken_at": "S_O–v_O(+1)", "Sommerfeld_factor_at_300_K": 0.0015, "coefficient_at_300_K_cm³_per_s": 7.1e-14, "cross_section_cm²": {"150 K": 1.9e-22, "450 K": 4.9e-20}, "its_activation_energy_near_300_K_eV": 0.13}}, "agreement_between_methods": {"the_level_lies": {"in the gap's upper half": "HSE06, DD-r²SCAN, HISS and r²SCAN"}, "the_lower_barrier_on_the_curves_is": {"neither, within 0.05 eV or both too high": "HSE06", "the electron's": "DD-r²SCAN and HISS", "the hole's": "r²SCAN"}, "the_electron's_capture_is": {"not inverted": "HSE06, DD-r²SCAN, HISS and r²SCAN"}, "the_hole's_capture_is": {"inverted": "HSE06, DD-r²SCAN and HISS", "not inverted": "r²SCAN"}, "range_of_λ_among_the_hybrids_as_percent_of_its_mean": 9}, "atoms_in_HSE06": {"orbital_that_takes_the_carrier": "By Löwdin's projections at x = 0.5 and one k-point, which can make like atoms differ, it has 15% on Zn7 (mostly s), 14% on Zn1 (mostly s), 13% on Zn5 (mostly s) and 12% on Zn6 (mostly s), and 10% on the half of the atoms that is furthest from the defect.", "bonds_and_near_distances_that_change_most_Å_from_+2_to_+1": ["Zn1–Zn7 3.657 → 2.997", "Zn7–Zn6 4.055 → 3.408", "Zn7–Zn5 4.032 → 3.391", "Zn1–O3 1.866 → 1.930", "O4–Zn1 1.866 → 1.930", "O1–Zn8 2.071 → 2.023", "Zn9–O5 2.037 → 1.993", "Zn7–O1 1.899 → 1.942", "Zn5–O2 1.890 → 1.931"], "shortest_distances_between_a_vacancy's_neighbours_Å": ["Zn–Zn 3.66 → 3.00 (3.21 in the perfect crystal)", "Zn–Zn 4.03 → 3.39 (3.21 in the perfect crystal)", "Zn–Zn 3.98 → 3.46 (3.24 in the perfect crystal)", "Zn–Zn 4.04 → 3.42 (3.24 in the perfect crystal)", "Zn–Zn 4.05 → 3.41 (3.21 in the perfect crystal)", "Zn–Zn 4.06 → 3.43 (3.24 in the perfect crystal)"], "columns": "atom | place at x = 0, in Å from the defect's middle | move to x = 1, in Å | moments at x = 0 and 1, in μB | Bader charges likewise", "nearest_atoms": ["S1 | 0.74 -0.43 1.21 | 0.06 -0.03 0.06 | 0.00 0.05 | -0.99 -0.99", "Zn1 | 1.28 -0.74 -0.91 | -0.36 0.22 -0.06 | 0.00 0.16 | 1.16 0.98", "Zn2 | -1.02 0.60 2.13 | 0.04 -0.02 0.01 | 0.00 0.01 | 1.24 1.23", "Zn3 | 2.62 0.53 2.08 | 0.04 0.01 0.01 | 0.00 0.01 | 1.23 1.22", "Zn4 | 0.86 -2.55 2.07 | 0.01 -0.03 0.01 | 0.00 0.01 | 1.23 1.23", "Zn5 | -2.73 -0.72 -0.42 | 0.26 0.16 -0.12 | 0.00 0.13 | 1.26 1.16", "Zn6 | -0.75 2.74 -0.40 | 0.00 -0.30 -0.12 | 0.00 0.12 | 1.26 1.16", "Zn7 | -0.73 0.43 -3.73 | -0.01 0.00 0.45 | 0.00 0.17 | 1.26 1.06", "O1 | 0.91 -0.52 -3.78 | -0.03 0.02 -0.01 | 0.00 0.04 | -1.30 -1.30", "O2 | -2.48 -0.50 1.44 | 0.03 0.01 -0.05 | 0.00 0.01 | -1.29 -1.30", "O3 | 2.62 0.49 -1.34 | -0.08 -0.02 0.02 | 0.00 0.02 | -1.29 -1.30", "O4 | 0.90 -2.52 -1.35 | -0.03 0.09 0.02 | 0.00 0.02 | -1.29 -1.30", "Zn8 | 0.94 -0.53 -5.85 | -0.05 0.03 0.04 | 0.00 0.01 | 1.30 1.31", "O5 | -0.74 0.43 -6.31 | 0.00 0.00 -0.09 | 0.00 0.00 | -1.31 -1.31", "Zn9 | -0.74 0.44 -8.34 | 0.00 0.00 -0.05 | 0.00 0.00 | 1.31 1.31"]}, "curves_in_HSE06": {"columns": "x | Q in u½Å | the cell's energy in eV above its own minimum, of S_O–v_O(+2) | of S_O–v_O(+1). Brackets mark a point that the curve leaves out, as one charge's electrons are changing their state there or before it, and a dash one that wasn't obtained.", "points": ["-1.45 | -9.69 | 2.703 | (3.344)", "-1.13 | -7.56 | 1.458 | (2.126)", "-0.77 | -5.13 | 0.620 | (1.309)", "-0.37 | -2.48 | 0.139 | (0.823)", "0.00 | 0.00 | 0.000 | (0.597)", "0.25 | 1.68 | 0.063 | (0.446)", "0.50 | 3.35 | 0.256 | 0.244", "0.75 | 5.03 | 0.585 | 0.070", "1.00 | 6.70 | 1.056 | 0.000", "1.36 | 9.14 | 1.989 | 0.186", "1.64 | 11.01 | 2.888 | 0.624", "1.94 | 13.00 | (3.984) | 1.424", "2.23 | 14.96 | – | 2.591"]}, "host_crystal": {"primitive_cell_Å": ["3.2354 0.0000 0.0000", "-1.6177 2.8020 0.0000", "0.0000 0.0000 5.2115"], "supercell_matrix": [[2, 4, -1], [1, -3, -1], [-4, -3, -1]], "nearest_image_Å": 12.4, "means_over_directions_in_r²SCAN": {"optical_permittivity": 4.36, "static_permittivity": 9.08, "mean_longitudinal_optical_phonon_meV": 70}, "masses_of_one_band_and_valley_in_HSE06": {"electron": {"density_of_states": 0.25, "harmonic_mean": 0.25}, "hole": {"density_of_states": 1.7, "harmonic_mean": 0.7}}}, "notes_on_the_results": {"notes_with_values_in_HSE06_unless_they_name_another_method": ["This S_O–v_O(+1) lies 0.02 eV above the lowest that was found at that charge. The level between the two charges' lowest states is at 1.91 eV from the valence band's edge.", "S_O–v_O(+1) is never the lowest charge (a negative U), by at least 0.26 eV: +2 and 0 are equal at 1.65 eV from the valence band's edge."]}, "run_times": ["HSE06 relaxation and search for lower electronic states in our DFT code, 3 runs (139 atoms): 18 to 32 s each on one H100.", "HSE06 in our DFT code: both charges' relaxations, the points of both curves, and the searches for lower electronic states (139 atoms): 165 s on one H100.", "HSE06 relaxation of the perfect supercell, and band edges in the primitive cell, in our DFT code (140 atoms): 13 s on one H200.", "HSE06 electron–phonon couplings with the band edges in our DFT code (139 atoms): 67 s on one H100.", "DD-r²SCAN in our DFT code: both charges' relaxations, the points of both curves, and the searches for lower electronic states (139 atoms): 184 s on one H100.", "DD-r²SCAN relaxation of the perfect supercell, and band edges in the primitive cell, in our DFT code (140 atoms): 17 s on one H200.", "HISS in our DFT code: both charges' relaxations, the points of both curves, and the searches for lower electronic states (139 atoms): 182 s on one H100.", "HISS relaxation of the perfect supercell, and band edges in the primitive cell, in our DFT code (140 atoms): 26 s on one H200.", "r²SCAN in our DFT code: both charges' relaxations, the points of both curves, and the searches for lower electronic states (139 atoms): 666 s on 32 vCPUs (AMD EPYC 9755).", "r²SCAN relaxation of the perfect supercell, and band edges in the primitive cell, in our DFT code (140 atoms): 12 s on 32 vCPUs (AMD EPYC)."]}